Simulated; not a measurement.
{"formula": "RbAuI3", "space_group": "C2/m", "property": "the gap in a hybrid that is tuned to an exact condition in this crystal", "method": {"name": "an optimally tuned hybrid, starting from the crystal as relaxed in r²SCAN+rVV10", "program": "Our DFT code; Quantum ESPRESSO 7.5 and the patched development version 8.0dev_s227 for the tuning; Wannier90 4.0.3", "run_in": "an optimally tuned hybrid", "in_general": "It is a PBE-based variant of Wing et al.'s hybrid (arXiv:2012.03278). Exact exchange has a share 1/ε∞ at long range. At short range it is tuned until removing an electron from a valence Wannier function costs its level's depth. Elements beyond Ni bring spin–orbit coupling. On 16 simple solids' measured cells, ours missed measured gaps by 0.13 eV on average, 0.4 at worst, allowing for omitted zero-point motion. Quantum ESPRESSO gives the energies, Wannier90 the function, pydefect the images' term and our DFT code the bands. Our own scripts find the share and the function's level and spread, and take spin–orbit coupling and off-mesh edges from a simpler hybrid."}, "notes": ["The crystal as relaxed in r²SCAN+rVV10 was calculated, with no atom moved, in a hybrid based on PBE whose share of exact exchange changes smoothly with the distance between electrons, from one value to another, and is half-way at 1.3 Å. That distance, set by a range parameter of 0.2 per bohr, is held fixed. Quantum ESPRESSO and Wannier90 tuned the share, and our DFT code gave the bands.", "None of the solids behind this hybrid's stated error has an element beyond Ba, so its error here may be larger."], "caution": "Some of these results are doubtful; see the notes after them.", "values": {"band_gap_by_the_optimally_tuned_hybrid_in_eV": null, "excess_of_the_least_direct_gap_over_the_band_gap_by_the_optimally_tuned_hybrid_in_eV": null, "tuned_share_of_exact_exchange_at_short_range_in_%": 43.2, "spread_of_the_Wannier_function_that_it's_tuned_on_in_Å²": 2.74}, "structure": {"cell": {"a": 13.411, "b": 7.923, "c": 8.559, "beta": 119.11}, "sites": [["Rb", "4i", 0.2265, 0, 0.7223], ["Au", "2a", 0, 0, 0], ["Au", "2d", 0, 0.5, 0.5], ["I", "4i", 0.2221, 0, 0.1485], ["I", "8j", 0.0355, 0.2625, 0.3094]], "relaxed_in": "r²SCAN+rVV10", "starting_structure": "a measured one from the Crystallography Open Database"}, "notes_on_the_results": {"notes": ["At long range the share is 11.2%, the inverse of the electronic permittivity, which by perturbation theory in r²SCAN is 8.91, the mean of the principal values 4.45, 10.15 and 12.13. One share is a rough description of screening that differs so much by direction.", "The share at short range was tuned on a Wannier function of the topmost isolated valence bands (11.5 per formula unit). Of the functions nearest to I, which make up 68% of the levels near the valence top, it had the highest mean level in a first trial. Its centre is at I, and its spread is 2.74 Å². The functions nearest to Au make up 32%, and tuning on one of them could move the gap by a few tenths of an eV or more.", "In exact theory, taking an electron out of the highest filled level costs just that level's depth. A solid's bands are too spread out to show whether a hybrid obeys this, so it is asked of the function. In a cell of 40 atoms, with 0.21 eV added for the hole's periodic images, taking the electron out cost 0.32 eV more than the depth at a share of 24%, and 0.02 eV more than the depth at a share of 42%. A straight line through those gives the tuned share, 43.2%. An error of a tenth in the images' term would move that by 1.2 points.", "Band gap in the tuned hybrid, without spin–orbit coupling: 1.14 eV, indirect, from a point near k = (0.67, 0, −0.44) to the zone-boundary point k = (0.5, 0.5, 0). The least direct gap is 1.25 eV, at the zone-boundary point k = (0.5, 0.5, 0). Here k is in the reciprocal axes of the conventional cell.", "The gap with the coupling isn't given. With the coupling, r²SCAN's gap is 0.51 eV, but it may be one between inverted bands, which this hybrid would misjudge. In an ordinary gap the coupling makes about the same change in r²SCAN and in the hybrid, and that couldn't be shown here."]}, "run_times": {"this_calculation": ["Our DFT code, r²SCAN DFPT permittivity and Born charges with their ground state (10 atoms, 100 k-points, 288-point k-mesh for the density and further k-points of its own for the field's response): 4.2 min on 16 vCPUs (AMD EPYC).", "pydefect, image-charge correction: 2 s on 4 vCPUs (AMD EPYC).", "Our DFT code, PBE-based global hybrid single point (10 atoms, 48 k-points): 47 s on 32 vCPUs (AMD EPYC).", "Our DFT code, PBE-based global hybrid single point with band energies (10 atoms, 48 k-points, bands at 9 k-points): 96 s on 32 vCPUs (AMD EPYC).", "Our DFT code, range-separated hybrid single point (10 atoms, 48 k-points): 55 s on 32 vCPUs (AMD EPYC).", "Our DFT code, r²SCAN+SOC single point with band energies (10 atoms, 36 k-points, with a search for the band edges over many further k-points): 21 s on 16 vCPUs (AMD EPYC)."]}}